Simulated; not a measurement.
{"formula": "Ca4Pt3Ag", "space_group": "R-3m", "property": "electric field gradients and quadrupole couplings", "method": {"name": "r²SCAN", "program": "dft", "known_error": "In our tests on 74 crystals, 83 quadrupole couplings of various elements lay typically 10% from the measured ones, and within 25% four times in five, though small ones can be far off."}, "notes": ["Spin–orbit coupling is left out, which can move the gradients at and beside Pt. In our tests it moved some heavy elements' by next to nothing, and Bi's in Bi₂Se₃ by over half."], "caution": "Some of these results are doubtful; see the notes after them.", "structure": {"cell": {"a": 4.966, "c": 24.363}, "sites": [["Ca", "6c", 0, 0, 0.1211], ["Ca", "6c", 0, 0, 0.3712], ["Pt", "3a", 0, 0, 0], ["Pt", "6c", 0, 0, 0.2465], ["Ag", "3b", 0, 0, 0.5]], "relaxed_in": "r²SCAN", "starting_structure": "a calculated one from the Alexandria database"}, "values": {"sites": null}, "ground_state": {"method": "r²SCAN", "program": "dft", "energy_above_hull_meV_per_atom": 30, "magnetic_order": "none"}, "notes_on_the_results": {"notes": ["The gradients are for atoms at rest. Vzz is the tensor's principal value of largest size, in 10²¹ V/m², and η its asymmetry. A site's number counts its element's sites in the structure's order. None is given as a value, since a gradient at Pt didn't settle.", "At Pt1, Vzz = +0.96 along c (towards a neighbouring Ca) and η = 0. A coarser mesh of k-points changes it by 11%.", "The gradient at Pt2 didn't settle, since its Vzz of about −0.59 changes by 0.15 on a coarser mesh of k-points.", "By Löwdin's projections, Pt1's d orbitals hold 9.24 electrons, and dxy + dx²−y² − (dxz + dyz)/2 − dz² is +0.01, with z along the axis of Vzz. These counts move charge from anions to cations, so they compare only between sites with like neighbours, and to about 0.03 electron. A positive imbalance makes Vzz more positive, but uneven p orbitals, which aren't counted, often outweigh it.", "Vzz at other sites: Ca1 −0.62, Ca2 +0.63, Ag +0.06. Vzz at Ag is unsure, since it changes much with the k-points.", "At another element's site that isn't called unsure, a coarser mesh of k-points may change the gradient by up to a quarter, or by 0.04 × 10²¹ V/m² where it is small."]}, "run_times": {"this_property": ["r²SCAN single point with electric field gradients, 2 runs (8 atoms, 800 eV cutoff): 15 s (1,323 k-points) and 33 s (2,704 k-points) on 16 vCPUs.", "r²SCAN single point (8 atoms, 500 k-points): 17 s on 4 vCPUs (Intel Xeon).", "Together these used 14 vCPU-minutes."]}}